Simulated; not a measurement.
{"formula": "CuFeAu2O6", "space_group": "C2/c", "property": "band gap", "method": {"name": "HSE06, without phonons or spin–orbit coupling, but for the values that name the coupling", "program": "dft", "known_error": "In our tests on 44 magnetic insulators of 3d metals, HSE06 missed the measured gap, mostly an edge of absorption, by 0.7 eV on average, and was usually too wide."}, "notes": ["HSE06's band edges were sought on its k-mesh, at points where the ground state's bands lie at or near their edges, and where its own levels pointed to a narrower gap. So a place that symmetry doesn't fix is usually taken from those bands, and is only rough.", "HSE06 can hold up moments and open a false gap in a compound of more than divalent copper that is really a metal.", "That is with the moments along c, and is only an estimate, since a magnet's band edges may be other states in the two methods.", "Coordinates of k are in the reciprocal axes of the conventional cell.", "The remaining notes are on the crystal's structure and ground state.", "r²SCAN binds monovalent Cu in oxides too weakly against divalent Cu and the metal, by about 0.1 eV for each Cu atom in our test against measurement. So it makes Cu₂O unstable against CuO and Cu, though the real one is stable.", "r²SCAN+U can choose the wrong magnetic order, or give one to a crystal that really has none."], "structure": {"cell": {"a": 9.845, "b": 9.441, "c": 4.98, "beta": 90.26}, "sites": [["Cu", "4e", 0, 0.0912, 0.25], ["Fe", "4e", 0, 0.5963, 0.25], ["Au", "8f", 0.2486, 0.1516, 0.7658], ["O", "8f", 0.1091, 0.0524, 0.5596], ["O", "8f", 0.1074, 0.2487, 1.0023], ["O", "8f", 0.11, 0.444, 0.4434]], "relaxed_in": "r²SCAN+U (U = 2.5 eV on Fe)", "starting_structure": "a calculated one from the Alexandria database"}, "values": {"band_gap_eV": 1.24, "gap_type": "indirect", "valence_top_at": "near k = (0.03, 0, 0.31)", "conduction_bottom_at": "near k = (0.28, 0.56, −0.25)", "least_direct_gap_eV": 1.32, "least_direct_gap_at": "near k = (0.03, 0, 0.31)", "band_gap_with_spin_orbit_eV": 1.23, "sizes_of_the_largest_moments_within_atomic_spheres_μB": {"Fe": 3.92, "Cu": 0.99, "O": 0.12}}, "ground_state": {"method": "r²SCAN+U", "program": "dft", "energy_above_hull_meV_per_atom": 104, "band_gap_eV": 0.19, "band_gap_with_spin_orbit_eV": 0.18, "magnetic_order": "antiferromagnetic"}, "notes_on_the_results": {"notes": ["The gap with spin–orbit coupling is HSE06's, less the 0.01 eV that the coupling takes from the gap in r²SCAN+U on this structure.", "The coupling changes the ground state's gap by at most a third, and on average narrows its direct gaps by under a third of the least one, so the bands are taken not to be inverted by it."]}, "run_times": {"this_property": ["HSE06 single point with band energies, 2 runs (20 atoms, 36 k-points, spin-polarised): 66 s (bands at 8 k-points) and 1.8 min (bands at 14 k-points) on 16 vCPUs (AMD EPYC)."]}}